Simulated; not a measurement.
{"formula": "Sc2Si", "space_group": "P-62m", "property": "a calculation that gave no result", "of": {"calculation": "magnetocrystalline anisotropy", "settings": {"functional": "r2SCAN", "self-consistent": false}}, "method": {"name": "magnetocrystalline anisotropy, for the crystal as relaxed in r²SCAN", "program": "dft"}, "notes": ["The remaining notes are on the crystal's structure and ground state.", "r²SCAN can give a metal moments that are too large, or that the real one lacks, and can choose the wrong order."], "structure": {"cell": {"a": 7.306, "c": 3.959}, "sites": [["Sc", "3f", 0.4098, 0, 0], ["Sc", "3g", 0.7452, 0, 0.5], ["Si", "1a", 0, 0, 0], ["Si", "2d", "1/3", "2/3", 0.5]], "relaxed_in": "r²SCAN", "starting_structure": "a calculated one from the Open Quantum Materials Database"}, "ground_state": {"method": "r²SCAN", "program": "dft", "energy_above_hull_meV_per_atom": 34, "magnetic_order": "ferromagnetic"}, "notes_on_the_results": {"notes": ["The anisotropy is not settled, since the spins' response to spin–orbit coupling could not be solved."]}, "run_times": {"this_calculation": ["r²SCAN single point with force-theorem magnetic anisotropy, stopped by an error (9 atoms, 250 k-points, spin-polarised): 89 s on 16 vCPUs (AMD EPYC)."]}}